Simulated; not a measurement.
{"formula": "Cs3ThPu2Se6", "space_group": "C2/m", "property": "relaxed structure and formation energy", "method": {"name": "r²SCAN+rVV10", "program": "dft", "known_error": "On compounds of Pa to Cm in our tests, with or without rVV10, it missed over 50 measured formation enthalpies by 0.07 to 0.08 eV per atom and 147 volumes by 2.2% on average."}, "notes": ["A learned potential took the relaxation's first steps, and DFT finished it. No distortion of lower symmetry was looked for, except any that an order of spins or orbitals brings, so the crystal may be unstable against one.", "The values with spin–orbit coupling rest on a further run, with no atom moved and the spins started along c. All the others leave it out. With Pa to Cm we haven't tested the coupling's effect on the formation energy against measurement, and it can differ much between functionals and between programs.", "The hull is built from a list of measured and predicted phases of these elements, in the same method. Most of those were relaxed by a learned potential and then loosely by DFT, which in a few left the potential's cell as it was.", "In our tests the cohesive energies of Th to Cm missed by up to 1 eV per atom.", "The density takes Pu's mass number as 244.", "The states at the Fermi level are averaged over about 0.1 eV.", "A label such as Cs1 counts that element's sites, in the structure's order.", "The formation energy is relative to bcc Cs, fcc Th, distorted δ-Pu (not its usual form, antiferromagnetic in r²SCAN+rVV10, unlike the real metal) and trigonal Se.", "Our list of phases has no other structure of this formula, so none was compared.", "A partly filled 5f shell has several states in r²SCAN, and a calculation can end in one that is up to 0.1 eV per atom above the lowest, with another gap and another ranking of the magnetic orders. In our tests, r²SCAN's volumes for metals with moments on plutonium ran from 6% too small to 10% too large.", "The moments on plutonium are the spins alone, without the orbital moment, which opposes the spin and is usually as large or larger. The real moments on plutonium, and their order, may be quite different, and in many such metals they vanish. With five 5f electrons plutonium's real moment is about 1 μB at most, and with six it is zero, so a larger spin here doesn't mean a larger real moment.", "Thorium and plutonium have no stable isotopes, so this crystal is radioactive.", "r²SCAN+rVV10 can give a metal moments that are too large, or that the real one lacks, and can choose the wrong order."], "caution": "Some of these results are doubtful; see the notes after them.", "structure": {"cell": {"a": 7.532, "b": 13.104, "c": 8.688, "beta": 106.89}, "sites": [["Cs", "2a", 0, 0, 0], ["Cs", "4g", 0, 0.331, 0], ["Th", "2d", 0, 0.5, 0.5], ["Pu", "4h", 0, 0.1665, 0.5], ["Se", "4i", 0.2356, 0, 0.6912], ["Se", "8j", 0.2268, 0.3365, 0.6905]], "relaxed_in": "r²SCAN+rVV10", "before_relaxation": {"source": "a calculated one from the Alexandria database", "space_group": "C2/m", "cell": {"a": 7.589, "b": 13.145, "c": 8.752, "beta": 106.79}, "sites": [["Cs", "2a", 0, 0, 0], ["Cs", "4g", 0, 0.3318, 0], ["Th", "2d", 0, 0.5, 0.5], ["Pu", "4h", 0, 0.1665, 0.5], ["Se", "4i", 0.2333, 0, 0.688], ["Se", "8j", 0.2272, 0.3353, 0.6875]]}}, "values": {"formation_energy_eV_per_atom": -1.851, "energy_above_hull_meV_per_atom": 0, "cohesive_energy_eV_per_atom": 4.54, "band_gap_eV": 0.0, "states_at_fermi_level_per_eV_per_atom": 0.75, "unenhanced_sommerfeld_coefficient_mJ_per_K2_per_mol_of_atoms": 1.77, "density_g_per_cm3": 6.45, "volume_Å3_per_atom": 34.19, "magnetic_order": "ferromagnetic", "kind_of_order_is_decided_in_this_method": false, "net_moment_μB_per_formula_unit": 11.0, "formation_energy_with_spin_orbit_eV_per_atom": -1.825, "band_gap_with_spin_orbit_eV": 0.0, "states_at_fermi_level_with_spin_orbit_per_eV_per_atom": 0.82, "dimensions_of_bonding": 3, "is_polar": false, "nearest_neighbours_Å": {"Th–Se": 2.93, "Pu–Se": 2.99, "Cs–Se": 3.58}, "neighbours": {"Cs1": "6 Se (4 at 3.58 and 2 at 3.62 Å)", "Cs2": "6 Se (2 at 3.58, 2 at 3.60 and 2 at 3.62 Å)", "Th": "6 Se (4 at 2.93 and 2 at 2.94 Å) [ThSe₆ octahedron, angles 86 to 94°]", "Pu": "6 Se (4 at 2.99 and 2 at 3.00 Å) [PuSe₆ octahedron, angles 84 to 95°]", "Se1": "1 Th at 2.94 Å, 2 Pu at 2.99 Å and 3 Cs (2 at 3.60 and 1 at 3.62 Å)", "Se2": "1 Th at 2.93 Å, 2 Pu at 2.99 and 3.00 Å and 3 Cs (2 at 3.58 and 1 at 3.62 Å)"}, "lowest_mixture_of_other_formulas": [{"formula": "Cs2ThSe3", "space_group": "C2/m", "share_of_atoms": 0.5, "formation_energy_eV_per_atom": -1.822, "structure_is_from": "Alexandria"}, {"formula": "CsPuSe2", "space_group": "P6_3/mmc", "share_of_atoms": 0.333, "formation_energy_eV_per_atom": -1.832, "structure_is_from": "Alexandria"}, {"formula": "PuSe", "space_group": "R-3m", "share_of_atoms": 0.167, "formation_energy_eV_per_atom": -1.914, "structure_is_from": "the Materials Project"}], "energy_above_that_mixture_meV_per_atom": -10}, "notes_on_the_results": {"notes": ["Through its 6 Se, Th shares edges with 6 Pu. Through its 6 Se, Pu shares edges with 3 Th and 3 Pu. That count leaves out Cs.", "The magnetic order is undecided, since the states that were compared may fill their orbitals differently.", "Its Fermi level lies about 0.1 eV above a gap of about 0.3 eV, with 1 electron between them for every 12 atoms. DFT can miss strong correlation in the 5f bands of plutonium, so the real states at the Fermi level may be quite different."]}, "run_times": {"relaxation_and_ground_state": ["The learned potential PET-OMat, first guess at the structure, which DFT may not use (12 atoms): 9 s on 4 vCPUs (AMD EPYC).", "r²SCAN+rVV10 single point (12 atoms, 3×3×3 k-mesh, spin-polarised): 12 min on 4 vCPUs (Intel Xeon).", "r²SCAN+rVV10 single point, 16 runs (spin-polarised): from 22 s (12 atoms, 108 k-points, light settings) to 25 min (12 atoms, 240 k-points) on 16 vCPUs, summing to 78 min.", "r²SCAN+rVV10 single point (24 atoms, 120 k-points, spin-polarised): 7.7 min on 32 vCPUs (Intel Xeon).", "r²SCAN+rVV10 relaxation, with its SCF unconverged (12 atoms, 100 k-points, spin-polarised): 4.7 min on 16 vCPUs (Intel Xeon).", "r²SCAN+rVV10 relaxation (12 atoms, 100 k-points, spin-polarised, 4 steps): 20 min on 32 vCPUs (Intel Xeon).", "r²SCAN+rVV10 single point with band energies, 3 runs (12 atoms, 240 k-points, spin-polarised): from 12 min (bands at 46 k-points) to 28 min (bands at 196 k-points) on 16 vCPUs, summing to 59 min.", "r²SCAN+rVV10 single point with density of states (12 atoms, 48 k-points, 384-point k-mesh for the density of states, spin-polarised): 2.6 min on 16 vCPUs (AMD EPYC).", "r²SCAN+rVV10+SOC single point with density of states (12 atoms, 48 k-points, 384-point k-mesh for the density of states): 11 min on 16 vCPUs (Intel Xeon).", "Together these used 57 vCPU-hours."]}}